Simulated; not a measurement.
{"formula": "Tl3CdNp2O9", "space_group": "P-3m1", "property": "orbital make-up of the electronic states", "method": {"name": "r²SCAN+U (U = 1 eV on Np), with Löwdin's projections of the states", "program": "dft", "known_error": "We haven't tested it with a U on an f shell, and without a U another choice of orbitals often changes a share by 10 to 60% of itself, and typically moves a centre by 0.1 eV, or by 0.3 for an early metal's d and 0.7 for a metal's p."}, "notes": ["The DFT code projects the states on free atoms' orbitals, made orthogonal by Löwdin's method, and our own script averages over energy, so counts and shares are approximate.", "A shell's centre is the mean energy of the middle 80% of its filled states, over all its element's atoms, and its marks are the means around their 10% and 90% points. Its count includes its share of the bonds, so a formally empty shell has one too.", "What a shell has below the lowest energy that is counted, as in the 2s bands of N, O and F, is left out, so its count can be short.", "In our tests against measurement (in arXiv:1505.05245 and arXiv:2007.11150), r²SCAN put the d states of Zn and Cd 1.6 to 3.2 eV too high.", "Energies are from the Fermi level, and states are counted down to −12 eV, or −17 for Tl 6s and Cd 4d. A shell may have gaps between its marks, so its centre is a mean and needn't be a level. Weight in a distant band can pull a mark far out, and the centre too.", "The U lowers the filled states of the shell that it acts on and raises the empty ones, so these figures depend on its size.", "In reality the 5f states of Np are much changed by spin–orbit coupling and by correlation, which are left out, so their figures are only a rough guide.", "Densities of states are of both spins, and are converged to about 5%, except beside narrow peaks and in dips. Those at the Fermi level are averaged over about 0.1 eV, so beside a steep edge they take in its tail.", "The rest of the states lies in shells that aren't named, such as most elements' outer s, or in no orbital, as between the atoms. Most metals' empty p shells aren't projected on, so their neighbours' counts and shares take in part of that weight.", "The d shell of Np is wide enough to take in part of the neighbours' states, so its weight in the filled states and at the Fermi level can be too high.", "These states are calculated without spin–orbit coupling, which would split Tl 6p.", "The remaining notes are on the crystal's structure and ground state.", "The ground state's moments on neptunium are the spins alone, without the orbital moments that spin–orbit coupling brings. The real moments on neptunium, and their order, may be quite different, or they may vanish.", "r²SCAN+U can choose the wrong magnetic order, or give one to a crystal that really has none."], "caution": "The crystal's structure or ground state is in some doubt; see the notes after the results.", "structure": {"cell": {"a": 6.03, "c": 7.445}, "sites": [["Tl", "1a", 0, 0, 0], ["Tl", "2d", "1/3", "2/3", 0.3536], ["Cd", "1b", 0, 0, 0.5], ["Np", "2d", "1/3", "2/3", 0.8338], ["O", "3e", 0.5, 0, 0], ["O", "6i", 0.1757, 0.8243, 0.681]], "relaxed_in": "r²SCAN+U (U = 1 eV on Np)", "starting_structure": "a calculated one from the Alexandria database"}, "values": {"filled_shells": {"Tl 6s": {"electrons_per_atom": 1.7, "centre_eV": -2.74, "lower_mark_eV": -5.0, "upper_mark_eV": -0.2}, "Tl 6p": {"electrons_per_atom": 0.5, "centre_eV": -2.82, "lower_mark_eV": -4.7, "upper_mark_eV": -0.8}, "Cd 4d": {"electrons_per_atom": 9.9, "centre_eV": -6.39, "lower_mark_eV": -6.6, "upper_mark_eV": -4.6}, "Np 6d": {"electrons_per_atom": 1.7, "centre_eV": -3.71, "lower_mark_eV": -5.2, "upper_mark_eV": -2.1}, "Np 5f": {"electrons_per_atom": 3.6, "centre_eV": -1.57, "lower_mark_eV": -3.2, "upper_mark_eV": -0.4}, "O 2p": {"electrons_per_atom": 4.6, "centre_eV": -2.15, "lower_mark_eV": -4.3, "upper_mark_eV": -0.6}}, "states_at_the_fermi_level_per_eV_per_atom": 0.35, "mean_states_per_eV_per_atom_in_ranges_from_the_fermi_level": {"−1.5 to 0 eV": 0.94, "−0.3 to 0 eV": 0.62, "0 to 0.3 eV": 0.22, "0 to 1.5 eV": 0.045}, "shares_at_the_fermi_level_percent": {"O 2p": 59, "Tl 6s": 29, "Np 5f": 5, "Tl 6p": 2, "Np 6d": 1, "Cd 4d": 1, "the rest": 4}, "states_at_the_fermi_level_per_eV_per_atom_of_its_element": {"Tl 6s": 0.51, "Tl 6p": 0.027, "Cd 4d": 0.026, "Np 6d": 0.019, "Np 5f": 0.12, "O 2p": 0.35}}, "ground_state": {"method": "r²SCAN+U", "program": "dft", "energy_above_hull_meV_per_atom": 99, "magnetic_order": "antiferromagnetic"}, "notes_on_the_results": {"notes": ["Within 1.5 eV of the Fermi level the density of states, per eV and atom and averaged over about 0.1 eV, is highest (1.33) at −0.70 eV. It stays above half of that from −0.93 to −0.18 eV. Within 1.5 eV of the Fermi level it is lowest (0.000) at +1.30 eV.", "The remaining notes are on the crystal's structure and ground state.", "The electrons with a U may settle in several states, and this is the lowest that a search found in this cell.", "The ground state's Fermi level lies about 0.3 eV below a gap of about 1.9 eV, with 2 holes between them for every 30 atoms.", "The crystal comes out as a metal with its U, which suits insulators: a U favours moments, and an order of charges or orbitals that would open a gap can be missed."]}, "run_times": {"this_property": ["r²SCAN+U single point with density of states (30 atoms, 147 k-points, 845-point k-mesh for the density of states, spin-polarised): 75 s on 16 vCPUs (Intel Xeon)."]}}